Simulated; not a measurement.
{"formula": "C12H14I2N2", "space_group": "P2_1/c", "property": "Bader charges", "method": {"name": "r²SCAN+rVV10, with Bader's analysis of the density", "program": "our DFT code", "known_error": "In our tests on over 100 crystals, our DFT code's and VASP's mean charges of an element differed by 0.01 e in the median, and by about 0.3 e at most, in perchlorates, where our DFT code's match a calculation with all the electrons."}, "notes": ["Sites are numbered by element in the order of the structure's list, and are given only where an element's atoms differ by 0.05 e or more.", "A Bader charge is not an oxidation state: in a salt it's usually smaller, and in an alloy it also counts how the atoms share the space.", "Our own script averages the atoms' charges, and gives any maximum of the density on a bond between two like atoms of a non-metal or metalloid to those atoms.", "The values leave out spin–orbit coupling.", "The remaining notes are on the crystal's structure and ground state.", "With spin–orbit coupling a gap in r²SCAN+rVV10 is usually too narrow, so it needn't be nearer the real one than the gap without."], "caution": "The crystal's structure or ground state is in some doubt; see the notes after the results.", "structure": {"cell": {"a": 6.159, "b": 7.868, "c": 14.256, "beta": 96.15}, "sites": [["C", "4e", 0.0899, 0.2069, 0.0288], ["C", "4e", 0.1355, 0.1703, 0.8692], ["C", "4e", 0.1724, 0.6635, 0.0908], ["C", "4e", 0.2777, 0.1169, 0.0555], ["C", "4e", 0.321, 0.0749, 0.8922], ["C", "4e", 0.399, 0.0481, 0.9868], ["H", "4e", -0.012, 0.2394, 0.579], ["H", "4e", 0.0685, 0.1954, 0.7973], ["H", "4e", 0.1185, 0.547, 0.1229], ["H", "4e", 0.2549, 0.6348, 0.0289], ["H", "4e", 0.2792, 0.732, 0.144], ["H", "4e", 0.3246, 0.1009, 0.1304], ["H", "4e", 0.4039, 0.0267, 0.8344], ["N", "4e", 0.0218, 0.2327, 0.937], ["I", "4e", 0.3317, 0.5772, 0.8229]], "relaxed_in": "r²SCAN+rVV10", "starting_structure": "a measured one from the Crystallography Open Database"}, "values": {"mean_charges_e": {"C": 0.2, "H": 0.12, "N": -1.35, "I": -0.69}, "charges_of_unlike_sites_e": {"C1": 0.45, "C2": 0.47, "C3": 0.25, "C4": 0.02, "C5": 0.02, "C6": 0.01, "H1": 0.15, "H2": 0.15, "H3": 0.08, "H4": 0.09, "H5": 0.1, "H6": 0.12, "H7": 0.13}, "mean_basin_volumes_Å3": {"C": 10.3, "H": 5.9, "N": 11.0, "I": 55.6}}, "ground_state": {"method": "r²SCAN+rVV10", "program": "our DFT code", "energy_above_hull_meV_per_atom": 192, "magnetic_order": "none"}, "notes_on_the_results": {"notes": ["The remaining notes are on the crystal's structure and ground state.", "In our tests on crystals of molecules, so narrow a gap in r²SCAN+rVV10 was typically 25 to 40% narrower than HSE06's, which may itself be too narrow."]}, "run_times": {"this_property": ["Our DFT code, r²SCAN+rVV10 single point with Bader charges (60 atoms, 60 k-points): 37 s on 16 vCPUs (AMD EPYC)."]}}